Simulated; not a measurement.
{"formula": "SrSb2F12", "space_group": "P-1", "property": "point defect", "of": {"defect": "O on F's site", "site": ["F", "2i", 0.4425, 0.7946, 0.0872]}, "method": {"name": "HSE06 supercell at one k-point, with the atoms held where r²SCAN+rVV10 left them after a search in PBEsol, and corrected for its size", "program": "VASP 6.6.1, with our DFT code for the band gap and the permittivities, and pydefect 0.10.1 for the correction"}, "notes": ["The remaining notes are on the crystal's structure and ground state.", "The gap of a halide in r²SCAN+rVV10 is typically 25 to 35% too narrow, by our tests."], "caution": "Some of these results are doubtful; see the notes after them.", "values": {"host_band_gap_eV": 7.24, "stable_charges": null, "transition_levels": [{"charges": "+2/0", "above_valence_band_eV": null, "below_conduction_band_eV": null}, {"charges": "0/-1", "above_valence_band_eV": 4.17, "below_conduction_band_eV": 3.07}]}, "structure": {"cell": {"a": 4.785, "b": 4.815, "c": 8.762, "alpha": 100.92, "beta": 91.37, "gamma": 97.77}, "sites": [["Sr", "1a", 0, 0, 0], ["Sb", "2i", 0.4113, 0.3062, 0.7246], ["F", "2i", 0.1704, 0.9541, 0.717], ["F", "2i", 0.1295, 0.4531, 0.8615], ["F", "2i", 0.2404, 0.4049, 0.555], ["F", "2i", 0.3559, 0.3358, 0.2115], ["F", "2i", 0.3041, 0.8594, 0.3832], ["F", "2i", 0.4425, 0.7946, 0.0872]], "relaxed_in": "r²SCAN+rVV10", "starting_structure": "a guess, made by putting other elements into another crystal's structure, and relaxing or resizing it with learned potentials"}, "ground_state": {"method": "r²SCAN+rVV10", "program": "our DFT code", "energy_above_hull_meV_per_atom": 0, "magnetic_order": "none"}, "notes_on_the_results": {"notes": ["Charges from +3 to −1 were calculated, in a supercell of 60 atoms whose images lie 9.6 Å apart. There, at one mean-value k-point, away from Γ, VASP relaxed 18 defect structures with PBEsol, and then, with r²SCAN+rVV10, the best at each charge that the defect held. A relaxation stops, often at its first step in the second functional, once it is predicted to gain under 4 meV more in the first or 8 meV in the second, and that gain is counted. One that runs out of steps may have up to 50 meV left. The size correction (after Kumagai and Oba) uses a static permittivity of 5.1 to 7.5 by axis. Of three sites it is on the one that is lowest at a charge of −1, by 0.24 and 0.87 eV in PBEsol. Its other charges were started only there, and on another site its levels may differ. Of the six sites that F has, only three were calculated.", "VASP then ran HSE06 on five of the defect's structures and on the perfect cell, with the atoms held. Those are the states that were stable in r²SCAN or might become so, and the hybrid hasn't tested any other charge. The valence-band top is the perfect cell's highest level, moved by r²SCAN's step from its k-point to the true top, and the gap of 7.2 eV is HSE06's by our DFT code. These values leave out spin–orbit coupling, which hardly changes the ground state's gap.", "The study in r²SCAN has these doubts. The closed shell at a charge of +1 came out unstable beside a stable open one, from whose structure it wasn't started. So a lower form or spin of it may have been missed, and its energy and levels aren't settled. The hybrid ran only on its structures, so a level beside a charge of +1 isn't settled here either.", "As the Fermi level rises through the gap, the defect's charge seems to go from +2 to 0, then −1. (+2/0) isn't settled, and came out 1.93 eV above the valence-band top and 5.31 eV below the conduction-band bottom. It takes more than one electron at once (negative U), and there the charge +1 lies 0.23 eV higher. (0/−1) lies 4.17 eV above the valence-band top and 3.07 eV below the conduction-band bottom.", "Counting from the valence-band top, the study from r²SCAN+rVV10's energies, in the same gap, has (+2/0) at 1.82 eV; (0/−1) at 4.17 eV. Not all of that study's levels are settled.", "At a charge of −1, it has 1 Sb at 1.87 Å and 2 Sr at 2.41 to 2.52 Å, where F had 1 Sb at 1.95 Å and 1 Sr at 2.61 Å. At a charge of 0, with one unpaired electron and 89% of the atoms' spin on one O, it has 1 Sb at 1.99 Å and 2 Sr at 2.62 to 2.82 Å, where F had 1 Sb at 1.95 Å and 2 Sr at 2.61 to 2.89 Å. At a charge of +2, with one unpaired electron and 77% of the atoms' spin on one O, it has 1 F at 1.34 Å, where F had 1 Sb at 1.95 Å and 1 Sr at 2.61 Å (of which 1 Sr is now 4.25 Å away and 1 Sb is now 3.15 Å away), and lies 2.2 Å off the site, and one Sb atom has moved 1.1 Å away from the defect's site.", "At a charge of +1, HSE06 leaves a force of 0.9 eV/Å, net of any in the perfect cell, on an atom of a localised state that misses being stable by 0.23 eV, so that state might gain up to some tenths of an eV by relaxing.", "At a charge of +2 it has moved so far that it is really an interstitial beside a vacancy. Only the nearest neighbours are listed, so longer bonds may be left out.", "HSE06 often makes so wide a gap too narrow, by a few tenths of an eV or, in the widest, by over 2 eV, so levels may lie further from one edge or both than is given, and one just inside the true gap may be missed.", "The remaining notes are on the crystal's structure and ground state.", "The crystal's relaxation moved far from the starting structure."], "on_the_method": {"known_error": "Only two deep acceptors' levels were checked, which were 0.06 and 0.13 eV deeper than measured."}}, "run_times": {"this_property": ["Our DFT code, r²SCAN single point (15 atoms, 48 k-points): 12 s on 4 vCPUs (AMD EPYC).", "Our DFT code, r²SCAN single point (15 atoms, 216 k-points): 10 s on 16 vCPUs (AMD EPYC).", "Our DFT code, r²SCAN single point with band energies (15 atoms, 48 k-points, bands at 175 k-points): 14 s on 16 vCPUs (AMD EPYC).", "Our DFT code, r²SCAN single point with band energies (15 atoms, 48 k-points, bands at 15 k-points): 13 s on 4 vCPUs (AMD EPYC).", "Our DFT code, HSE06 single point with band energies (15 atoms, 32 k-points, bands at 3 k-points): 63 s on 16 vCPUs (AMD EPYC).", "Our DFT code, r²SCAN single point with band energies (15 atoms, 96 k-points, bands at 4 k-points): 14 s on 4 vCPUs (AMD EPYC).", "Our DFT code, r²SCAN DFPT Γ-point phonons, permittivity and Born charges with their ground state (15 atoms, 48 k-points, further k-points of its own for the field's response): 33 s on 16 vCPUs (Intel Xeon).", "pydefect, finite-size charge corrections, 23 runs: 2 to 3 s each on 4 vCPUs, summing to 48 s.", "Its runs, timed or not, include those on the perfect crystal, and the semilocal search for the defect's structures."]}}